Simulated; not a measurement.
{"formula": "ScZrN2", "space_group": "P4/mmm", "property": "dilute substitutional solute", "of": {"solute": "Rh"}, "method": {"name": "r²SCAN supercell, relaxed in a fixed cell and corrected for its strain", "program": "dft", "known_error": "In pure non-magnetic metals, plain r²SCAN missed 22 measured heats of solution by 0.13 eV on average and up to 0.5, 32 changes of volume by 0.6 Å³ and up to 3.8, with transition metals' the worst, and 18 bindings with a vacancy by 0.07 eV and up to 0.2, and all three heats at saturation were 0.3 to 0.7 eV too high; no compound was checked."}, "notes": ["One atom of Rh took the place of one of Sc or Zr or N in a supercell of 68 atoms that repeats every 9.6 Å, and the atoms were relaxed in the fixed cell. Each of four unlike sites was calculated.", "An element's sites are numbered in the order in which the structure lists them."], "values": {"replaces": "Sc", "heat_of_solution_from_its_element_eV": 1.82, "chemical_potential_of_the_replaced_atom_for_that_heat_from_its_element_eV": -3.49, "heat_of_solution_at_saturation_eV": 2.15, "change_of_volume_Å3_per_solute_atom": 0.3, "solute_moment_μB": 1.4}, "structure": {"cell": {"a": 3.213, "c": 4.532}, "sites": [["Sc", "1a", 0, 0, 0], ["Zr", "1d", 0.5, 0.5, 0.5], ["N", "1b", 0, 0, 0.5], ["N", "1c", 0.5, 0.5, 0]], "relaxed_in": "r²SCAN", "starting_structure": "a calculated one, made by putting other elements into a structure from the Materials Project or the Crystallography Open Database and relaxing it with the learned potential PET-OMat"}, "ground_state": {"method": "r²SCAN", "program": "dft", "energy_above_hull_meV_per_atom": 0, "magnetic_order": "none"}, "notes_on_the_results": {"notes": ["Its heat of solution on Sc is 1.82 eV, counted from fcc Rh (space group Fm-3m). That is for the growth of the host that favours the solute most, with a chemical potential, counted from the element at 0 K, of −3.49 eV for Sc, in equilibrium with N₂ gas at 1000 K and 1 bar and solid ZrN from our own calculations. The heat would be 2.16 eV on Zr, 2.81 eV on N2 and 3.05 eV on N1, in the growth that favours each. So those differences needn't be site preferences. The Rh prefers the site of Sc to that of Zr by 0.41 eV where the host is grown poorest in Sc, the site of Sc to that of Zr by 0.27 eV where it is poorest in Zr, and the site of N2 to that of Sc by 1.87 eV where it is poorest in N. At saturation the heat on Sc is 2.15 eV, with chemical potentials, counted from the elements at 0 K, of −0.25 eV for Rh and −3.42 eV for Sc, in equilibrium with N₂ gas at 1000 K and 1 bar, solid Sc₂ZrN₃ from Alexandria and solid RhZr₂N₂ from our own calculations. That heat depends on how stable solid Sc₂ZrN₃ and solid RhZr₂N₂ really are, for which only a predicted structure was used. The higher the heat at saturation, the less dissolves.", "With the Rh on Sc, relaxing moves the nearest atoms: 6 N by 0.12 Å outwards. The Rh stays on the site, and as nearest neighbours has 6 N at 2.39 Å. By the cell's stress and the host's bulk modulus, each atom of Rh would swell the crystal by 0.3 Å³, or 3% of a mean atom's volume. The Rh has a moment of 1.42 μB. A real solute's may fluctuate or be screened, which this calculation can't show, and its size and heat depend on it. The cell has a net moment of 2.12 μB, along the solute's.", "On Zr the Rh would change the volume by +0.0 Å³, has a moment of 1.43 μB, and has 6 N at 2.38 Å. On N2 it would change the volume by +14.2 Å³, has next to no moment, and has 4 Sc at 2.43 Å and 2 Zr at 2.45 Å. On N1 it would change the volume by +16.0 Å³, has next to no moment, and has 2 Sc at 2.43 Å and 4 Zr at 2.44 Å.", "No site between the atoms was calculated. Each cell was relaxed again after the Rh had been pushed 0.3 Å off its place, so that no symmetry could hold it. That gained no more than 0.02 eV. A lower form may still have been missed. Zero-point motion and the entropy of vibrations are left out."]}, "run_times": {"this_property": ["Choice of a supercell: 4 s on 16 vCPUs (AMD EPYC).", "r²SCAN single point, 4 runs: from 61 s (4 atoms, 3,570 k-points) to 2.9 min (68 atoms, 3×3×3 k-mesh, spin-polarised) on 4 vCPUs, summing to 7.1 min.", "r²SCAN single point, 6 runs (68 atoms): from 61 s (3×3×3 k-mesh, spin-polarised) to 9.4 min (210 k-points, spin-polarised) on 16 vCPUs, summing to 21 min.", "r²SCAN single point (68 atoms, 210 k-points): 9 s on one H100 GPU.", "r²SCAN relaxation in a fixed cell, 11 runs (68 atoms, 3×3×3 k-mesh): from 26 s (4 steps) to 2.2 min (spin-polarised, 5 steps) on 16 vCPUs, summing to 11 min.", "r²SCAN relaxation in a fixed cell, 3 runs (68 atoms, 3×3×3 k-mesh): from 5 s (4 steps) to 7 s (spin-polarised, 7 steps) on one H100 GPU, summing to 18 s.", "Together these used 9.3 vCPU-hours and 26 s of an H100.", "Its runs, timed or not, include those on the perfect crystal, but not any shared ones behind its elements' energies and its competing phases."]}}